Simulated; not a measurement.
{"formula": "Ba3Mg2", "space_group": "P4/mmm", "property": "relaxed structure and formation energy", "method": {"name": "r²SCAN", "program": "dft", "known_error": "On alloys and other crystals with few anions or none in our tests, it missed measured formation enthalpies by 0.05 eV per atom and volumes by 1.5% on average. Its competing phases and elements may have used any of our builds. Put on one zero, their energies agreed within 0.13 meV per atom in nine of ten, but about one magnetic run in fifty ended in another state."}, "notes": ["A learned potential took the relaxation's first steps, and DFT finished it. No distortion of lower symmetry was looked for, except any that an order of spins or orbitals brings, so the crystal may be unstable against one.", "The hull is built from a list of measured and predicted phases of these elements, in the same method. Most of those were relaxed by a learned potential and then loosely by DFT, which in a few left the potential's cell as it was.", "The states at the Fermi level are averaged over about 0.1 eV.", "A label such as Ba1 counts that element's sites, in the structure's order.", "The formation energy is relative to bcc Ba and hcp Mg.", "Our list of phases has no other structure of this formula, so none was compared."], "caution": "Some of these results are doubtful; see the notes after them.", "values": {"formation_energy_eV_per_atom": -0.042, "energy_above_hull_meV_per_atom": 16, "cohesive_energy_eV_per_atom": 1.95, "band_gap_eV": 0.0, "states_at_fermi_level_per_eV_per_atom": 0.87, "unenhanced_sommerfeld_coefficient_mJ_per_K2_per_mol_of_atoms": 2.05, "density_g_per_cm3": 3.24, "volume_Å3_per_atom": 47.22, "magnetic_order": "ferromagnetic", "kind_of_order_is_decided_in_this_method": false, "net_moment_μB_per_formula_unit": 0.16, "dimensions_of_bonding": 3, "is_polar": false, "nearest_neighbours_Å": {"Ba–Mg": 3.78, "Ba–Ba": 4.33}, "neighbours": {"Ba1": "8 Mg at 3.78 Å and 6 Ba (2 at 4.38 and 4 at 4.39 Å)", "Ba2": "12 Ba (4 at 4.39 and 8 at 4.71 Å) [cuboctahedron]", "Ba3": "8 Mg (4 at 3.79 and 4 at 3.81 Å) and 6 Ba (1 at 4.33, 1 at 4.38 and 4 at 4.39 Å)", "Ba4": "4 Mg at 3.78 Å and 9 Ba (1 at 4.33, 4 at 4.39 and 4 at 4.71 Å)", "Mg1": "8 Ba (4 at 3.78 and 4 at 3.81 Å)", "Mg2": "8 Ba (4 at 3.78 and 4 at 3.79 Å) [cube]"}, "lowest_mixture_of_other_formulas": [{"formula": "BaMg2", "space_group": "P6_3/mmc", "share_of_atoms": 0.6, "formation_energy_eV_per_atom": -0.097, "structure_is_from": "the Materials Project"}, {"formula": "Ba", "share_of_atoms": 0.4}], "energy_above_that_mixture_meV_per_atom": 16}, "structure": {"cell": {"a": 4.392, "c": 24.481}, "sites": [["Ba", "1a", 0, 0, 0], ["Ba", "1d", 0.5, 0.5, 0.5], ["Ba", "2g", 0, 0, 0.1788], ["Ba", "2g", 0, 0, 0.3556], ["Mg", "2h", 0.5, 0.5, 0.0883], ["Mg", "2h", 0.5, 0.5, 0.2676]], "relaxed_in": "r²SCAN", "before_relaxation": {"source": "a calculated one from the Alexandria database", "space_group": "P4/mmm", "cell": {"a": 4.382, "c": 23.989}, "sites": [["Ba", "1a", 0, 0, 0], ["Ba", "1d", 0.5, 0.5, 0.5], ["Ba", "2g", 0, 0, 0.1827], ["Ba", "2g", 0, 0, 0.362], ["Mg", "2h", 0.5, 0.5, 0.0911], ["Mg", "2h", 0.5, 0.5, 0.2742]]}}, "notes_on_the_results": {"notes": ["The magnetic order is undecided, since no order with opposed spins was tried. DFT often gives a metal weak moments that the real one lacks, so this one's may not be real."]}, "run_times": {"relaxation_and_ground_state": ["The learned potential PET-MAD, first guess at the structure, which DFT may not use (10 atoms): 13 s on 4 vCPUs (AMD EPYC).", "r²SCAN single point, 4 runs (10 atoms): from 10 s (64 k-points, light settings) to 33 s (64 k-points, spin-polarised, light settings) on 4 vCPUs (AMD EPYC), summing to 1.7 min.", "r²SCAN relaxation, 4 runs (10 atoms): from 16 s (196 k-points, 4 steps) to 38 s (196 k-points, spin-polarised, 4 steps) on 16 vCPUs (AMD EPYC), summing to 1.9 min.", "r²SCAN single point with band energies (10 atoms, 196 k-points, bands at 75 k-points, spin-polarised): 37 s on 16 vCPUs (AMD EPYC).", "Together these used 48 vCPU-minutes."]}}